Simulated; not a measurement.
{"formula": "Sr2H3Br", "space_group": "P-3m1", "property": "relaxed structure and formation energy", "method": {"name": "r²SCAN", "program": "dft", "known_error": "On compounds other than oxides and halides in our tests, it missed measured formation enthalpies by 0.06 eV per atom and volumes by 1.6% on average. Its competing phases and elements may have used any of our builds. Put on one zero, their energies agreed within 0.13 meV per atom in nine of ten, but about one magnetic run in fifty ended in another state."}, "notes": ["A learned potential took the relaxation's first steps, and DFT finished it. No distortion of lower symmetry was looked for, except any that an order of spins or orbitals brings, so the crystal may be unstable against one.", "The hull is built from a list of measured and predicted phases of these elements, in the same method. Most of those were relaxed by a learned potential and then loosely by DFT, which in a few left the potential's cell as it was.", "The formation energy leaves out zero-point energy, which matters with so much hydrogen.", "A label such as H1 counts that element's sites, in the structure's order.", "Our list of phases has no other structure of this formula, so none was compared.", "The gap in r²SCAN is typically 20 to 30% too narrow, by our tests."], "structure": {"cell": {"a": 4.164, "c": 7.223}, "sites": [["Sr", "2d", "1/3", "2/3", 0.1913], ["H", "1a", 0, 0, 0], ["H", "2d", "1/3", "2/3", 0.8481], ["Br", "1b", 0, 0, 0.5]], "relaxed_in": "r²SCAN", "before_relaxation": {"source": "a calculated one, made by putting other elements into a structure from the Materials Project or the Crystallography Open Database and relaxing it with the learned potential PET-OMat", "space_group": "P-3m1", "cell": {"a": 4.18, "c": 7.274}, "sites": [["Sr", "2d", "1/3", "2/3", 0.191], ["H", "1a", 0, 0, 0], ["H", "2d", "1/3", "2/3", 0.8522], ["Br", "1b", 0, 0, 0.5]]}}, "values": {"formation_energy_eV_per_atom": -1.134, "energy_above_hull_meV_per_atom": 5, "cohesive_energy_eV_per_atom": 3.12, "band_gap_eV": 2.62, "gap_is_direct": false, "least_direct_gap_eV": 2.73, "density_g_per_cm3": 3.95, "volume_Å3_per_atom": 18.07, "magnetic_order": "none", "dimensions_of_bonding": 3, "is_polar": false, "nearest_neighbours_Å": {"Sr–H": 2.42, "H–H": 2.64, "Sr–Br": 3.28}, "neighbours": {"Sr": "7 H (3 at 2.42, 1 at 2.48 and 3 at 2.77 Å) and 3 Br at 3.28 Å", "H1": "6 H at 2.64 Å and 6 Sr at 2.77 Å", "H2": "4 Sr (3 at 2.42 and 1 at 2.48 Å)", "Br": "6 Sr at 3.28 Å"}, "shortest_distances_of_other_pairs_Å": {"Sr–Sr": 3.66}, "lowest_mixture_of_other_formulas": [{"formula": "Sr7H12Br2", "space_group": "P-6", "share_of_atoms": 0.7, "formation_energy_eV_per_atom": -0.939, "structure_is_from": "the Materials Project"}, {"formula": "SrHBr", "space_group": "P4/nmm", "share_of_atoms": 0.3, "formation_energy_eV_per_atom": -1.609, "structure_is_from": "the Materials Project"}], "energy_above_that_mixture_meV_per_atom": 5}, "notes_on_the_results": {"notes": ["Through its 7 H and 3 Br, Sr shares faces with 9 Sr, edges with 3 Sr, and corners with 6 Sr.", "The formation energy is relative to fcc Sr (ferromagnetic in r²SCAN, unlike the real metal; the moments lower that metal by about 8 meV per Sr atom), H₂ molecules and solid Br₂.", "The relaxed crystal is itself among the listed phases, one built by analogy.", "No moments survive from a start with parallel spins.", "The band gap is indirect, from A to L. The least direct gap lies at A."]}, "run_times": {"relaxation_and_ground_state": ["The learned potential PET-MAD, first guess at the structure, which DFT may not use (6 atoms): 15 s on 4 vCPUs (AMD EPYC).", "r²SCAN single point (6 atoms, 144 k-points, spin-polarised): 5 s on 4 vCPUs (AMD EPYC).", "r²SCAN relaxation, 2 runs (6 atoms): 7 s (375 k-points, 2 steps) and 9 s (144 k-points, 7 steps) on 4 vCPUs (AMD EPYC).", "r²SCAN single point with band energies, 2 runs (6 atoms, 144 k-points): 4 s (bands at 8 k-points) and 7 s (bands at 71 k-points) on 4 vCPUs (AMD EPYC).", "Together these used 3.1 vCPU-minutes."]}}